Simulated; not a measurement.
{"formula": "TlYGeCl6", "space_group": "P312", "property": "electric field gradients and quadrupole couplings", "method": {"name": "r²SCAN+rVV10", "program": "dft", "known_error": "In our tests on 74 crystals, 83 quadrupole couplings of various elements lay typically 10% from the measured ones, and within 25% four times in five, though small ones can be far off."}, "notes": ["The gradients are for atoms at rest. Vzz is the tensor's principal value of largest size. A coupling is the size of eQVzz/h, for the isotope's tabulated quadrupole moment Q (Stone, IAEA, INDC(NDS)-0833, 2021).", "Spin–orbit coupling is left out, which can move the gradients at and beside Tl. In our tests it moved some heavy elements' by next to nothing, and Bi's in Bi₂Se₃ by over half.", "We haven't compared a gradient at Tl with measurement, so the known error doesn't cover it.", "The remaining notes are on the crystal's structure and ground state.", "The gap of a halide in r²SCAN+rVV10 is typically 25 to 35% too narrow, by our tests.", "With spin–orbit coupling a gap in r²SCAN+rVV10 is usually too narrow, so it needn't be nearer the real one than the gap without."], "caution": "Some of these results are doubtful; see the notes after them.", "values": {"sites": {"Tl": {"Vzz_1e21_V_per_m2": -0.081, "asymmetry": 0.0}, "Y": {"Vzz_1e21_V_per_m2": 0.36, "asymmetry": 0.0}, "Ge": {"Vzz_1e21_V_per_m2": 0.058, "asymmetry": 0.0, "isotope": "73Ge", "quadrupole_coupling_size_MHz": 0.273, "highest_NQR_line_MHz": 0.045}, "Cl": {"Vzz_1e21_V_per_m2": -5.56, "asymmetry": 0.82, "Vzz_axis": "at 82° to its shortest bond (to Y)", "isotope": "35Cl", "quadrupole_coupling_size_MHz": 11.0, "highest_NQR_line_MHz": 6.08}}}, "structure": {"cell": {"a": 6.925, "c": 6.597}, "sites": [["Tl", "1a", 0, 0, 0], ["Y", "1d", "1/3", "2/3", 0.5], ["Ge", "1f", "2/3", "1/3", 0.5], ["Cl", "6l", 0.002, 0.376, 0.2712]], "relaxed_in": "r²SCAN+rVV10", "starting_structure": "a calculated one from the Alexandria database"}, "ground_state": {"method": "r²SCAN+rVV10", "program": "dft", "energy_above_hull_meV_per_atom": 53, "magnetic_order": "none"}, "notes_on_the_results": {"notes": ["By Löwdin's projections, Cl's p orbital along the axis of Vzz holds 1.89 electrons, and the two across it 1.77 each on average. These counts move charge from anions to cations, so they compare only between sites with like neighbours, and to about 0.03 electron. In our tests an imbalance of under 0.2 electron followed the gradient poorly.", "Where the asymmetry is near 1, Vzz's sign and axis say little."]}, "run_times": {"this_property": ["r²SCAN+rVV10 single point with electric field gradients (9 atoms, 150 k-points): 22 s on 4 vCPUs (Intel Xeon).", "r²SCAN+rVV10 single point (9 atoms, 150 k-points): 28 s on 4 vCPUs (Intel Xeon).", "Together these used 3.3 vCPU-minutes."]}}